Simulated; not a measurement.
{"formula": "BiRhRuO6", "space_group": "P4_2nm", "property": "altermagnetism and spin splitting", "method": {"name": "r²SCAN", "program": "dft", "known_error": "Its classing of a given order agreed with a second analysis for all 137 antiferromagnets in our tests, so it is as sure as the calculated order and structure."}, "notes": ["These values belong to the calculated collinear order, which may well not be the real one, and another order would have others.", "The values leave out spin–orbit coupling.", "The remaining notes are on the crystal's structure and ground state.", "Without a U, r²SCAN can turn an insulating oxide or halide with moments into a metal.", "The magnetic orders were compared without spin–orbit coupling, which is strong on Ru, and can change which is lowest.", "r²SCAN can give a metal moments that are too large, or that the real one lacks, and can choose the wrong order."], "values": {"is_altermagnet": false, "largest_spin_moment_within_a_sphere_μB": 1.04, "best_other_order_less_best_altermagnet_meV_per_magnetic_atom": -17}, "structure": {"cell": {"a": 4.688, "c": 9.649}, "sites": [["Bi", "2a", 0, 0, 0], ["Rh", "2a", 0, 0, 0.3318], ["Ru", "2a", 0, 0, 0.668], ["O", "4c", 0.1758, 0.1758, 0.5018], ["O", "4c", 0.1975, 0.1975, 0.8192], ["O", "4c", 0.2022, 0.2022, 0.1754]], "relaxed_in": "r²SCAN", "starting_structure": "a calculated one from the Alexandria database"}, "ground_state": {"method": "r²SCAN", "program": "dft", "energy_above_hull_meV_per_atom": 80, "magnetic_order": "antiferromagnetic"}, "notes_on_the_results": {"notes": ["In the calculated order, spins are opposed in all of the Ru–Ru pairs at 4.69 Å and in half at 5.85 Å. The real crystal's pattern can be another.", "It isn't an altermagnet, since a translation takes one spin's atoms to the other's, which makes the two spins' bands the same at every k-point. Of the orders that were searched, the best altermagnet lies 17 meV per Ru higher."]}}